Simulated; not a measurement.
{"formula": "Cu2PuCl6", "space_group": "P2_1/c", "property": "orbital make-up of the electronic states", "method": {"name": "r²SCAN+U+rVV10 (U = 3 eV on Cu), with Löwdin's projections of the states", "program": "our DFT code", "known_error": "In our tests on eleven compounds of Cr to Ni, VASP's U, which acts on other orbitals than our DFT code's, gave the d states 1 to 9 points more of the valence edge, in one made the lowest empty state another band's, and moved the d states' centre up by up to 0.4 eV and the anion's p down by up to 0.6 in the five where those were compared, while another choice of orbitals often changes a share by 10 to 60% of itself."}, "notes": ["Our DFT code projects the states on free atoms' orbitals, made orthogonal by Löwdin's method, and our own script averages over energy, so counts and shares are approximate.", "A shell's centre is the mean energy of the middle 80% of its filled states, over all its element's atoms, and its marks are the means around their 10% and 90% points. Its count includes its share of the bonds, so a formally empty shell has one too.", "Energies are from the valence-band top, and states are counted down to −12 eV, or −17 for Pu 6d and Cl 3p. A shell may have gaps between its marks, so its centre is a mean and needn't be a level. Weight in a distant band can pull a mark far out, and the centre too.", "The U lowers the filled states of the shell that it acts on and raises the empty ones, so these figures depend on its size.", "In reality the 5f states of Pu are much changed by spin–orbit coupling and by correlation, which are left out, so their figures are only a rough guide.", "The shares of the highest filled and the lowest empty state are means over any states that are degenerate with them. Those within 0.3 eV can differ, since a flatter band nearby can outweigh that state.", "The rest of the states lies in shells that aren't named, such as most elements' outer s, or in no orbital, as between the atoms. Most metals' empty p shells aren't projected on, so their neighbours' counts and shares take in part of that weight.", "The d shell of Pu is wide enough to take in part of the neighbours' states, so its weight in the filled states can be too high.", "The remaining notes are on the crystal's structure and ground state.", "A partly filled 5f shell has several states in r²SCAN, and a calculation can end in one that is up to 0.1 eV per atom above the lowest, with another gap and another ranking of the magnetic orders.", "r²SCAN puts the filled 5f levels of plutonium too high and the empty ones too low, so the real gap may be much wider than r²SCAN's, as it was by 1.5 to 2 eV in our tests of three dioxides.", "r²SCAN+U+rVV10 can choose the wrong magnetic order, or give one to a crystal that really has none."], "caution": "The crystal's structure or ground state is in some doubt; see the notes after the results.", "values": {"filled_shells": {"Cu 3d": {"electrons_per_atom": 9.8, "centre_eV": -1.39, "lower_mark_eV": -3.6, "upper_mark_eV": -0.4}, "Pu 6d": {"electrons_per_atom": 2.2, "centre_eV": null, "lower_mark_eV": null, "upper_mark_eV": -1.5}, "Pu 5f": {"electrons_per_atom": 5.0, "centre_eV": -1.47, "lower_mark_eV": -3.0, "upper_mark_eV": -0.5}, "Cl 3p": {"electrons_per_atom": 5.3, "centre_eV": -2.95, "lower_mark_eV": -4.4, "upper_mark_eV": -0.8}}, "shares_within_0.3_eV_of_the_valence_band_top_percent": {"Cu 3d": 53, "Cl 3p": 36, "Pu 5f": 9, "Pu 6d": 1, "the rest": 1}, "shares_within_0.3_eV_of_the_conduction_band_bottom_percent": {"Pu 5f": 83, "Cl 3p": 12, "Cu 3d": 3, "the rest": 1}, "shares_of_the_highest_filled_state_percent": {"Cu 3d": 47, "Cl 3p": 36, "Pu 5f": 15, "the rest": 1}, "shares_of_the_lowest_empty_state_percent": {"Pu 5f": 88, "Cl 3p": 9, "Cu 3d": 2, "the rest": 1}, "other_spins_edge_below_the_valence_band_top_eV": 0.2, "other_spins_edge_above_the_conduction_band_bottom_eV": 1.2, "top_and_bottom_have_opposite_spins": false}, "structure": {"cell": {"a": 6.158, "b": 6.337, "c": 12.41, "beta": 117.08}, "sites": [["Cu", "4e", 0.5585, 0.1621, 0.1573], ["Pu", "2a", 0, 0, 0], ["Cl", "4e", 0.0635, 0.6806, 0.3277], ["Cl", "4e", 0.251, 0.169, 0.5012], ["Cl", "4e", 0.4145, 0.6755, 0.6619]], "relaxed_in": "r²SCAN+U+rVV10 (U = 3 eV on Cu)", "starting_structure": "a calculated one from the Alexandria database"}, "ground_state": {"method": "r²SCAN+U+rVV10", "program": "our DFT code", "energy_above_hull_meV_per_atom": 25, "magnetic_order": "ferromagnetic", "kind_of_order_is_decided_in_this_method": false}, "notes_on_the_results": {"notes": ["Part of Pu 6d lies far down, among the s bands, which pull its lower mark down to −15.2 eV, and can pull its centre too, which comes out at −6.07 eV, so neither is given as a value.", "The remaining notes are on the crystal's structure and ground state.", "The crystal's relaxation moved far from the starting structure.", "The crystal's strongest bonds, judged by their lengths, formed chains before its relaxation, and now form a three-dimensional network.", "The ground state's moments on plutonium are the spins alone, without the orbital moments that spin–orbit coupling brings. The real moments on plutonium, and their order, may be quite different, or they may vanish.", "The magnetic order is undecided, since the lowest states are too close to rank with confidence.", "The gap depends on the order: in r²SCAN+U+rVV10 and on the same k-points, another state, with opposed spins and no net moment, has a gap that is 0.06 eV wider."]}, "run_times": {"this_property": ["Our DFT code, r²SCAN+U+rVV10 single point with density of states (18 atoms, 75 k-points, 405-point k-mesh for the density of states, spin-polarised): 3.5 min on 16 vCPUs (Intel Xeon)."]}}